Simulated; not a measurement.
{"material": "amorphous TeO₂", "defect": "O vacancy", "method": "These results are calculated by density functional theory, in the hybrid HSE06 unless a key names another functional. The film is modelled by 6 periodic cells, with no surface, which were chosen from 8 for a low energy and a wide gap. First the learned potential PET-MAD-S 1.6 quenched them from the melt at about 50 K/ps, with springs to keep hot anions from pairing. r²SCAN then aged each by keeping whichever of over 100 local disturbances lowered it, and r²SCAN+rVV10 relaxed it to zero stress. Plain r²SCAN then relaxed its atoms once more. Each site is a random O atom of a cell. The film only relaxes about the defect, and isn't melted or annealed with it. The search can move the defect by a bond or more, and to another place at each charge. Our plane-wave PAW DFT code relaxed each charge at fixed volume and spin, first in r²SCAN (500 eV) from distorted starts and from the neighbouring charges' structures, and then in HSE06 (450 eV) from the best of those, at Γ. Spin–orbit coupling and zero-point motion are left out. Charged cells have Kumagai and Oba's correction, and vertical levels that of Gake et al., both in our own code, with the film's dielectric constants from perturbation theory in r²SCAN, at Γ in one to three of its cells.", "known_error": "In our tests, mostly on vacancies, H and main-group guests in oxides and nitrides, a site's thermodynamic level in HSE06 moved by 0.05 eV in VASP at the same structures (root mean square), by 0.2 in a cell four times as large, and by 0.2 with 60% more starts, which moved a mean of six sites by 0.1. Most hardly moved, and a few by 1 eV or more. Those starts moved HSE06's vertical levels by 0.4 eV, and formation energies in both HSE06 and r²SCAN by 0.2, apart from two sites in Si₃N₄. Where we compared them, HSE06's gaps of such cells lay from about 1.5 eV under measured ones (SiO₂ and AlN) to about 1 over (Nb₂O₅), so whether a level near an edge is in a real film's gap isn't settled.", "check_against_measurements": "In HSE06, eleven vertical levels in amorphous oxides were 0.9 eV from measured absorption, photoemission and detrapping energies (root mean square), which misses our bar of 0.6, though an absorption also has the attraction that these leave out. The error in a change was 1.2 eV, against 2.1 for predicting none. HSE06's thermodynamic levels in two silicate glasses failed against redox potentials in melts: under 80% of pairs were in order, and changes were worse than predicting none. A melt compensates each charge and these cells don't, and the errors follow the defect's charge, by about 1 eV for each unit.", "definitions": "A level is the Fermi level at which two relaxed charges are equal in energy, whatever barrier lies between them. A vertical level keeps the atoms of its first charge, and has no attraction between electron and hole. Each method's edges are its own highest filled and lowest empty levels of the same cell with nothing added. They can be tail states, and they and the film's own traps can lie on the miscoordinated atoms that a fast quench leaves. U is the level at which a charge gains an electron less that at which it loses one. It is given only at sites where every carrier is on or beside the defect, so its mean needn't be the difference of the mean levels. A carrier counts as spread if under about half of it lies in a sphere of 15 atoms' volume. So small a cell can't hold a shallow, hydrogen-like state. A state with no unpaired electron is spin-restricted. Each method has its own state of each charge, which is the lowest that it found, except that one with a spread carrier has to be 0.7 eV lower to count, and one with a carrier trapped elsewhere 0.5 eV. Charges that weren't tried can be lower, as the film itself can trap further carriers. A bond is any contact within 0.45 Å of the covalent radii's sum that no third atom bridges at over 80°. Formation energies have the Fermi level at the method's own valence edge, and exchange atoms with O₂ molecules. They leave out what the glass itself gained, where undoing the defect shows a gain. That as first relaxed is of the vacancy where it was made, with no search. An atom's spin or share is that in its Voronoi cell.", "charges_tried": ["+2", "+1", "0", "−1", "−2"], "site": "3 of 6", "place_angstrom": [3.75, 5.55, 1.47], "bonds_of_the_O_that_was_there_in_r2scan": "Te at 1.90, Te at 2.01 Å", "the_host_cells_atoms_by_number_of_bonds_in_r2scan": {"O": {"1": 4, "2": 59, "3": 5}, "Te": {"3": 6, "4": 21, "5": 7}}, "structure_before_relaxing_made_from_the_r2scan_host": {"lattice_angstrom": [[11.689, 0.413, 0.108], [0.408, 12.159, -0.186], [0.103, -0.189, 11.283]], "positions_angstrom": {"O1": [3.26, 4.94, 6.33], "O2": [4.18, 8.96, 10.59], "O3": [10.74, 4.18, 10.02], "O4": [5.55, 7.62, 1.23], "O5": [5.64, 3.93, 7.05], "O6": [0.35, 11.66, 9.03], "O7": [6.47, 4.13, 11.32], "O8": [8.82, 3.0, 3.57], "O9": [9.01, 12.42, 3.95], "O10": [1.46, 7.11, 0.15], "O11": [7.77, 5.45, 6.95], "O12": [10.88, 8.06, 4.29], "O13": [7.81, 9.71, 9.44], "O14": [1.95, 4.43, 10.61], "O15": [10.85, 7.01, 6.99], "O16": [8.89, 3.19, 0.95], "O17": [8.99, 0.51, 8.38], "O18": [0.44, 1.87, 5.2], "O19": [8.43, 5.95, 0.67], "O20": [6.99, 1.53, 10.5], "O21": [9.34, 10.75, 6.12], "O22": [8.94, 6.04, 4.64], "O23": [3.32, 7.07, 8.17], "O24": [5.22, 1.36, 7.02], "O25": [9.99, 0.0, 0.33], "O26": [1.69, 9.09, 3.88], "O27": [10.62, 7.76, 0.66], "O28": [4.15, 11.23, 5.41], "O29": [8.18, 9.56, 4.22], "O30": [6.61, 2.47, 1.99], "O31": [1.73, 1.72, 9.94], "O32": [3.09, 8.32, 1.69], "O33": [6.19, 5.41, 9.15], "O34": [1.6, 1.04, 2.68], "O35": [4.72, 3.92, 3.41], "O36": [8.31, 3.49, 9.14], "O37": [-0.43, -0.4, 6.59], "O38": [5.25, 12.32, 0.53], "O39": [4.53, 6.67, 3.9], "O40": [9.64, 10.31, 2.04], "O41": [8.12, 8.68, 0.53], "O42": [9.12, 7.38, 9.28], "O43": [6.41, 10.2, 6.38], "O44": [9.87, 3.98, 5.93], "O45": [3.16, 2.78, 8.02], "O46": [11.67, 6.57, 9.51], "O47": [6.04, 2.11, 4.54], "O48": [1.32, 6.47, 2.78], "O49": [2.12, 3.72, 2.27], "O50": [3.59, 11.19, 2.5], "O51": [4.33, 10.13, 8.07], "O52": [4.48, 1.19, 9.74], "O53": [6.17, 12.07, 3.06], "O54": [6.7, 7.77, 7.94], "O55": [3.46, 1.34, 4.48], "O56": [1.02, 9.96, -0.29], "O57": [2.28, 9.59, 6.5], "O58": [5.37, 9.34, 3.53], "O59": [10.89, 2.61, 7.91], "O60": [13.44, 7.4, 5.84], "O61": [10.43, 5.86, 2.52], "O62": [10.73, 1.4, 2.59], "O63": [6.58, 7.69, 5.28], "O64": [7.82, 2.35, 6.4], "O65": [0.48, 2.58, 0.81], "O66": [7.73, 11.53, 0.38], "O67": [3.0, 11.38, 9.91], "Te68": [7.51, 4.32, 1.57], "Te69": [2.09, 5.96, 7.38], "Te70": [4.98, 1.97, 2.93], "Te71": [4.38, 9.57, 6.23], "Te72": [6.7, 0.92, 5.91], "Te73": [9.26, 10.42, 0.15], "Te74": [0.16, 5.71, -0.1], "Te75": [0.6, 11.78, -0.38], "Te76": [10.84, 6.19, 4.36], "Te77": [8.11, 4.29, 5.34], "Te78": [9.74, 10.68, 4.1], "Te79": [10.57, 11.31, 7.82], "Te80": [9.13, 7.36, 1.74], "Te81": [5.95, 5.99, 7.35], "Te82": [7.79, 8.96, 6.11], "Te83": [2.77, 12.04, 4.05], "Te84": [2.89, 9.55, 9.37], "Te85": [10.13, 6.02, 8.36], "Te86": [2.26, 3.03, 0.23], "Te87": [6.46, 3.32, 9.58], "Te88": [9.98, 2.54, 9.64], "Te89": [4.12, 3.04, 6.4], "Te90": [8.81, 1.54, 2.38], "Te91": [10.5, 1.92, 6.14], "Te92": [3.95, 7.2, 0.35], "Te93": [7.35, 7.98, 9.83], "Te94": [6.05, 7.59, 3.32], "Te95": [1.2, 8.15, 1.98], "Te96": [6.43, 12.06, 10.26], "Te97": [5.39, 10.77, 1.97], "Te98": [0.35, 2.43, 2.8], "Te99": [0.9, 8.7, 5.53], "Te100": [2.93, 0.85, 8.75], "Te101": [3.2, 5.15, 3.25]}}, "gap_in_hse06_ev": 3.94, "gap_in_r2scan_ev": 3.1, "levels": [{"charges": "+2/+1", "above_valence_edge_in_hse06_ev": 3.11, "below_conduction_edge_in_hse06_ev": 0.84, "above_valence_edge_in_r2scan_ev": 2.51}, {"charges": "+1/0", "above_valence_edge_in_hse06_ev": 1.19, "below_conduction_edge_in_hse06_ev": 2.76, "above_valence_edge_in_r2scan_ev": 0.59}, {"charges": "0/−1", "above_valence_edge_in_hse06_ev": 2.87, "below_conduction_edge_in_hse06_ev": 1.07, "above_valence_edge_in_r2scan_ev": 2.36}, {"charges": "−1/−2", "above_valence_edge_in_hse06_ev": 1.81, "below_conduction_edge_in_hse06_ev": 2.13, "above_valence_edge_in_r2scan_ev": 1.45}, {"charges": "+2/0", "above_valence_edge_in_hse06_ev": 2.15, "below_conduction_edge_in_hse06_ev": 1.8, "above_valence_edge_in_r2scan_ev": 1.55}, {"charges": "0/−2", "above_valence_edge_in_hse06_ev": 2.34, "below_conduction_edge_in_hse06_ev": 1.6, "above_valence_edge_in_r2scan_ev": 1.91}], "vertical_levels": [{"from_charge": "+1", "to_charge": "+2", "above_valence_edge_in_hse06_ev": 1.38, "below_conduction_edge_in_hse06_ev": 2.57}, {"from_charge": "+1", "to_charge": "0", "above_valence_edge_in_hse06_ev": 3.68, "below_conduction_edge_in_hse06_ev": 0.27}, {"from_charge": "0", "to_charge": "−1", "above_valence_edge_in_hse06_ev": 3.96, "below_conduction_edge_in_hse06_ev": -0.02, "notes_on_hse06": ["Here it lies within the conduction band."]}, {"from_charge": "−1", "to_charge": "0", "above_valence_edge_in_hse06_ev": 1.85, "below_conduction_edge_in_hse06_ev": 2.09}, {"from_charge": "−1", "to_charge": "−2", "above_valence_edge_in_hse06_ev": 3.61, "below_conduction_edge_in_hse06_ev": 0.33}, {"from_charge": "−2", "to_charge": "−1", "above_valence_edge_in_hse06_ev": 0.9, "below_conduction_edge_in_hse06_ev": 3.04}], "u_by_charge_in_hse06_ev": {"+1": -1.92, "0": 1.68, "−1": -1.06}, "neutral_formation_energy_as_first_relaxed_in_hse06_ev": 2.24, "neutral_formation_energy_as_first_relaxed_in_r2scan_ev": 2.4, "states_in_hse06": [{"charge": "+2", "unpaired_electrons": 0, "lowest_of_the_charges_tried_at_fermi_levels": "below 2.15 eV", "formation_energy_in_hse06_ev": -2.42, "formation_energy_in_r2scan_ev": -1.13, "correction_included_in_hse06_ev": 0.01, "O_atoms_that_moved_over_1.2_angstrom_and_may_have_moved_the_defect": 3, "unpaired_electrons_tried_in_either_method": [0], "starts": {"HSE06": 1, "r²SCAN": 16}, "largest_force_ev_per_angstrom": 0.023, "relaxed_positions_of_atoms_that_moved_over_0.15_angstrom": {"O2": [4.02, 9.17, 10.61], "O3": [11.12, 3.79, 10.27], "O4": [5.47, 7.81, 1.11], "O5": [5.59, 3.99, 6.9], "O6": [0.41, 12.58, 9.53], "O8": [8.59, 3.13, 3.72], "O9": [9.18, 12.35, 3.99], "O12": [10.93, 7.9, 4.32], "O13": [8.08, 9.77, 9.38], "O14": [2.09, 4.71, 10.22], "O15": [10.76, 6.7, 6.89], "O16": [8.87, 3.32, 1.06], "O17": [8.95, 0.5, 8.18], "O18": [0.15, 2.02, 5.31], "O19": [8.29, 5.97, 0.72], "O21": [9.41, 10.52, 6.21], "O25": [10.23, 0.18, 0.74], "O26": [1.66, 8.87, 3.8], "O27": [10.64, 7.58, 0.61], "O28": [4.3, 11.19, 5.37], "O30": [6.69, 2.32, 1.95], "O31": [2.25, 1.97, 10.41], "O34": [0.73, 0.14, 3.18], "O35": [4.87, 3.94, 2.96], "O36": [8.43, 3.65, 9.28], "O38": [5.36, 12.43, 0.58], "O39": [4.4, 6.6, 3.64], "O41": [8.29, 8.76, 0.42], "O42": [9.12, 7.32, 9.11], "O44": [9.66, 3.92, 6.08], "O45": [3.29, 2.93, 8.17], "O46": [11.58, 6.42, 9.46], "O47": [5.82, 2.13, 4.56], "O48": [1.41, 6.3, 2.62], "O49": [3.78, 5.64, 1.16], "O51": [4.24, 10.35, 8.07], "O52": [4.69, 1.17, 9.67], "O55": [2.65, 1.15, 4.48], "O56": [1.04, 10.28, -0.5], "O57": [2.33, 9.54, 6.35], "O62": [10.89, 2.51, 2.62], "O63": [6.45, 7.66, 5.13], "O65": [2.43, 3.51, 1.48], "O67": [3.02, 11.58, 9.97], "Te70": [5.1, 1.9, 2.8], "Te72": [6.56, 0.91, 5.87], "Te74": [0.27, 5.6, -0.2], "Te75": [0.76, 12.1, -0.03], "Te76": [10.75, 6.05, 4.42], "Te77": [7.96, 4.31, 5.39], "Te79": [10.42, 11.21, 7.66], "Te82": [7.74, 8.82, 5.99], "Te83": [2.71, 11.47, 4.15], "Te84": [2.74, 9.8, 9.4], "Te85": [10.06, 5.84, 8.34], "Te86": [3.14, 3.69, -0.23], "Te87": [6.65, 3.33, 9.51], "Te88": [10.16, 2.33, 9.77], "Te90": [9.09, 1.87, 2.43], "Te91": [10.17, 1.91, 6.31], "Te92": [3.9, 7.45, 0.16], "Te93": [7.48, 8.07, 9.75], "Te94": [5.93, 7.59, 3.17], "Te95": [1.15, 8.0, 1.91], "Te98": [0.86, 1.97, 3.54], "Te100": [3.0, 1.01, 8.92], "Te101": [3.3, 5.07, 2.9]}}, {"charge": "+1", "unpaired_electrons": 1, "carriers": "on or beside the defect", "formation_energy_in_hse06_ev": 0.69, "formation_energy_in_r2scan_ev": 1.38, "correction_included_in_hse06_ev": -0.04, "O_atoms_that_moved_over_1.2_angstrom_and_may_have_moved_the_defect": 3, "atoms_with_most_spin": [{"atom": "Te101", "spin": 0.57, "from_where_the_vacancy_was_made_angstrom": 1.9, "bonds": "O at 1.92, O at 1.97, O at 2.35, O at 2.36 Å"}, {"atom": "O39", "spin": 0.12, "from_where_the_vacancy_was_made_angstrom": 2.9, "bonds": "Te at 1.82, Te at 2.36 Å"}], "unpaired_electrons_tried_in_either_method": [1], "starts": {"HSE06": 1, "r²SCAN": 18}, "largest_force_ev_per_angstrom": 0.022, "relaxed_positions_of_atoms_that_moved_over_0.15_angstrom": {"O1": [3.04, 4.67, 6.16], "O2": [4.07, 8.94, 10.7], "O3": [10.79, 4.07, 10.2], "O6": [0.26, 11.95, 9.32], "O8": [8.54, 3.18, 3.63], "O9": [9.31, 12.5, 3.93], "O14": [1.93, 4.54, 10.23], "O16": [8.78, 3.36, 0.98], "O17": [9.09, 0.62, 8.29], "O18": [0.18, 2.1, 5.23], "O19": [8.25, 6.03, 0.67], "O21": [9.64, 10.84, 6.18], "O23": [3.39, 6.78, 8.05], "O25": [10.26, 0.0, 0.79], "O26": [1.65, 8.82, 3.85], "O29": [8.24, 9.77, 4.37], "O31": [1.97, 1.75, 10.01], "O32": [3.05, 8.13, 1.77], "O34": [0.76, 0.17, 3.1], "O35": [4.69, 3.85, 3.28], "O37": [-0.27, -0.15, 6.74], "O38": [5.37, 12.38, 0.59], "O39": [4.8, 6.57, 3.96], "O40": [9.63, 10.18, 2.11], "O41": [8.23, 8.78, 0.42], "O44": [9.72, 3.97, 5.99], "O48": [1.18, 6.26, 2.69], "O49": [3.56, 5.39, 1.36], "O52": [4.58, 1.08, 9.69], "O55": [2.66, 1.16, 4.42], "O56": [1.16, 10.07, -0.29], "O57": [2.32, 9.43, 6.41], "O59": [10.77, 2.76, 7.97], "O60": [13.39, 7.21, 5.84], "O61": [10.25, 5.84, 2.46], "O62": [10.85, 2.5, 2.57], "O63": [6.7, 7.81, 5.29], "O65": [1.95, 2.94, 1.26], "O66": [7.92, 11.65, 0.43], "Te68": [7.34, 4.43, 1.53], "Te69": [2.07, 5.76, 7.34], "Te73": [9.41, 10.52, 0.26], "Te75": [0.76, 11.92, -0.2], "Te76": [10.76, 6.08, 4.27], "Te79": [10.7, 11.42, 7.79], "Te83": [2.65, 11.5, 4.14], "Te84": [2.78, 9.56, 9.52], "Te86": [2.82, 3.33, -0.28], "Te90": [9.05, 1.89, 2.39], "Te91": [10.26, 2.0, 6.29], "Te95": [1.14, 7.97, 1.97], "Te98": [0.87, 2.02, 3.42], "Te99": [0.9, 8.5, 5.53]}}, {"charge": "0", "unpaired_electrons": 0, "carriers": "on or beside the defect", "lowest_of_the_charges_tried_at_fermi_levels": "above 2.15 eV and below 2.34 eV", "formation_energy_in_hse06_ev": 1.87, "formation_energy_in_r2scan_ev": 1.97, "O_atoms_that_moved_over_1.2_angstrom_and_may_have_moved_the_defect": 4, "shortest_new_or_shortened_unbridged_contacts_between_the_films_cations": ["Te92–Te101 at 2.84 Å"], "other_minima": [{"uncorrected_energy_over_this_in_hse06_ev": 0.37, "unpaired_electrons": 0}], "unpaired_electrons_tried_in_either_method": [0, 2], "starts": {"HSE06": 2, "r²SCAN": 40}, "largest_force_ev_per_angstrom": 0.022, "relaxed_positions_of_atoms_that_moved_over_0.15_angstrom": {"O1": [0.95, 4.69, 7.08], "O2": [5.16, 8.84, 10.23], "O4": [5.49, 7.33, 1.31], "O5": [3.3, 5.23, 7.19], "O6": [0.57, 11.2, 9.07], "O7": [6.81, 4.17, 10.98], "O8": [8.84, 2.8, 3.01], "O10": [1.39, 6.78, 0.25], "O11": [7.54, 5.14, 7.26], "O12": [10.96, 8.23, 4.42], "O13": [7.89, 9.52, 9.6], "O14": [1.69, 4.1, 10.58], "O15": [11.28, 7.31, 7.38], "O16": [8.99, 2.98, 0.42], "O17": [9.2, 0.45, 8.58], "O18": [0.01, 1.71, 5.07], "O19": [8.81, 5.89, 0.78], "O20": [6.86, 1.52, 10.15], "O22": [9.2, 6.36, 5.53], "O23": [4.06, 7.58, 7.89], "O24": [4.69, 3.24, 6.5], "O26": [1.87, 9.5, 3.98], "O27": [10.76, 7.77, 1.1], "O28": [4.3, 11.42, 5.39], "O29": [8.3, 9.46, 4.15], "O30": [6.61, 2.35, 1.52], "O31": [1.72, 1.32, 10.19], "O32": [2.99, 8.41, 1.2], "O33": [5.57, 5.45, 9.08], "O34": [1.65, 1.45, 2.94], "O35": [4.57, 4.08, 2.04], "O36": [8.52, 3.24, 8.94], "O38": [5.19, 12.55, 0.37], "O40": [9.54, 10.59, 2.04], "O41": [8.12, 8.64, 0.75], "O42": [9.06, 7.17, 9.24], "O43": [6.53, 10.29, 6.19], "O44": [9.75, 3.82, 5.85], "O45": [2.51, 2.48, 7.97], "O46": [11.61, 6.5, 9.71], "O47": [5.87, 2.78, 4.03], "O48": [1.52, 6.71, 2.9], "O49": [1.74, 4.2, 1.93], "O50": [3.65, 11.5, 2.56], "O51": [4.65, 10.24, 7.88], "O52": [4.46, 1.05, 9.26], "O53": [6.26, 12.22, 2.94], "O55": [3.6, 1.59, 4.65], "O56": [0.64, 9.53, -0.08], "O57": [2.52, 9.71, 6.63], "O58": [5.41, 9.44, 3.38], "O60": [13.49, 7.58, 5.9], "O61": [10.28, 5.85, 3.04], "O62": [10.79, 1.01, 2.73], "O64": [7.3, 2.69, 6.19], "O65": [0.26, 2.38, 0.92], "O66": [7.59, 11.47, 0.31], "O67": [3.35, 11.07, 9.89], "Te68": [7.76, 4.0, 1.37], "Te69": [1.65, 6.39, 7.55], "Te70": [4.96, 2.26, 2.42], "Te71": [4.56, 9.69, 6.04], "Te72": [5.66, 1.85, 5.67], "Te73": [9.02, 10.25, 0.15], "Te74": [0.04, 5.32, -0.05], "Te75": [0.6, 11.38, -0.29], "Te76": [10.92, 6.4, 4.74], "Te77": [8.03, 4.54, 5.59], "Te79": [10.7, 11.23, 7.91], "Te80": [9.18, 7.26, 1.98], "Te81": [5.45, 6.27, 7.44], "Te83": [2.91, 12.26, 4.16], "Te84": [3.67, 9.2, 9.18], "Te86": [2.03, 2.82, 0.45], "Te87": [6.66, 3.32, 9.33], "Te88": [10.08, 2.49, 9.77], "Te89": [2.65, 3.55, 6.5], "Te90": [8.87, 1.04, 2.33], "Te91": [10.21, 1.86, 6.34], "Te92": [3.86, 6.81, 0.58], "Te93": [7.21, 7.82, 9.82], "Te95": [1.06, 8.16, 1.61], "Te96": [6.28, 12.07, 10.09], "Te97": [5.41, 10.96, 1.95], "Te98": [-0.03, 2.26, 3.03], "Te99": [1.12, 9.01, 5.55], "Te100": [2.71, 0.47, 8.84], "Te101": [3.0, 5.4, 2.9]}}, {"charge": "−1", "unpaired_electrons": 1, "carriers": "on or beside the defect", "formation_energy_in_hse06_ev": 4.74, "formation_energy_in_r2scan_ev": 4.33, "correction_included_in_hse06_ev": 0.13, "O_atoms_that_moved_over_1.2_angstrom_and_may_have_moved_the_defect": 4, "shortest_new_or_shortened_unbridged_contacts_between_the_films_cations": ["Te92–Te101 at 3.08 Å"], "atoms_with_most_spin": [{"atom": "Te92", "spin": 0.35, "from_where_the_vacancy_was_made_angstrom": 1.6, "bonds": "O at 1.91, O at 1.98, O at 2.39, Te at 3.08 Å"}, {"atom": "Te101", "spin": 0.28, "from_where_the_vacancy_was_made_angstrom": 1.7, "bonds": "O at 2.01, O at 2.05, O at 2.25, O at 2.30, Te at 3.08 Å"}], "unpaired_electrons_tried_in_either_method": [1], "starts": {"HSE06": 2, "r²SCAN": 33}, "largest_force_ev_per_angstrom": 0.019, "relaxed_positions_of_atoms_that_moved_over_0.15_angstrom": {"O1": [0.92, 4.73, 7.2], "O2": [5.38, 9.32, 10.23], "O3": [10.53, 4.33, 9.97], "O4": [5.49, 7.36, 1.33], "O5": [3.27, 5.34, 7.2], "O6": [0.46, 11.39, 9.04], "O7": [6.52, 4.12, 11.14], "O8": [8.8, 2.89, 3.09], "O10": [1.46, 6.8, 0.38], "O11": [7.59, 5.36, 7.11], "O12": [10.99, 8.22, 4.41], "O13": [8.13, 9.54, 9.43], "O14": [1.76, 4.16, 10.64], "O15": [11.29, 7.34, 7.48], "O16": [8.85, 3.09, 0.49], "O17": [9.08, 0.52, 8.53], "O18": [0.05, 1.81, 5.1], "O19": [8.51, 5.89, 0.8], "O20": [6.87, 1.51, 10.24], "O22": [9.18, 6.39, 5.26], "O23": [4.23, 7.65, 8.07], "O24": [4.72, 3.49, 6.3], "O26": [1.75, 9.21, 3.79], "O27": [10.68, 7.62, 0.86], "O28": [4.39, 11.39, 5.34], "O30": [6.58, 2.27, 1.61], "O31": [1.75, 1.44, 10.11], "O33": [5.74, 5.41, 9.06], "O34": [1.66, 1.31, 2.94], "O35": [4.6, 3.94, 2.4], "O37": [-0.5, -0.28, 6.65], "O38": [5.25, 12.37, 0.35], "O39": [4.66, 6.61, 3.95], "O40": [9.6, 10.53, 2.04], "O42": [9.11, 7.02, 9.41], "O43": [6.54, 10.24, 6.31], "O44": [9.76, 3.93, 5.8], "O45": [2.73, 2.53, 7.9], "O46": [11.72, 6.45, 9.73], "O47": [6.05, 2.44, 4.11], "O48": [1.3, 6.54, 3.03], "O49": [1.81, 4.01, 2.05], "O50": [3.63, 11.42, 2.57], "O51": [4.46, 10.34, 7.87], "O52": [4.5, 0.96, 9.28], "O53": [6.24, 12.1, 2.89], "O55": [3.6, 1.57, 4.65], "O56": [0.69, 9.71, -0.06], "O57": [2.47, 9.76, 6.35], "O59": [10.74, 2.69, 7.93], "O60": [13.44, 7.58, 5.93], "O61": [10.3, 5.84, 2.87], "O62": [10.76, 1.11, 2.73], "O64": [7.31, 2.8, 6.32], "O65": [0.34, 2.34, 0.91], "O67": [3.16, 11.12, 9.91], "Te68": [7.59, 4.05, 1.45], "Te69": [1.59, 6.44, 7.63], "Te70": [4.98, 2.04, 2.57], "Te71": [4.57, 9.68, 6.07], "Te72": [5.7, 1.95, 5.89], "Te74": [0.11, 5.47, 0.08], "Te75": [0.6, 11.51, -0.34], "Te76": [10.97, 6.35, 4.55], "Te77": [8.06, 4.66, 5.48], "Te81": [5.58, 6.33, 7.44], "Te83": [2.94, 12.23, 4.19], "Te84": [3.78, 9.22, 9.34], "Te85": [10.3, 5.94, 8.46], "Te86": [2.09, 2.84, 0.38], "Te88": [9.87, 2.59, 9.74], "Te89": [2.66, 3.67, 6.49], "Te90": [8.84, 1.18, 2.35], "Te91": [10.2, 1.95, 6.26], "Te92": [3.85, 6.86, 0.49], "Te96": [6.41, 11.97, 10.11], "Te98": [0.08, 2.3, 2.96], "Te99": [1.03, 8.93, 5.47], "Te100": [2.74, 0.46, 8.83], "Te101": [3.11, 5.21, 3.0]}}, {"charge": "−2", "unpaired_electrons": 0, "carriers": "on or beside the defect", "lowest_of_the_charges_tried_at_fermi_levels": "above 2.34 eV", "formation_energy_in_hse06_ev": 6.55, "formation_energy_in_r2scan_ev": 5.78, "correction_included_in_hse06_ev": 0.29, "O_atoms_that_moved_over_1.2_angstrom_and_may_have_moved_the_defect": 4, "shortest_new_or_shortened_unbridged_contacts_between_the_films_cations": ["Te92–Te101 at 2.85 Å"], "unpaired_electrons_tried_in_either_method": [0], "starts": {"HSE06": 1, "r²SCAN": 28}, "largest_force_ev_per_angstrom": 0.038, "relaxed_positions_of_atoms_that_moved_over_0.15_angstrom": {"O1": [1.01, 4.75, 7.16], "O2": [4.95, 9.0, 10.19], "O3": [10.59, 4.29, 9.91], "O4": [5.47, 7.39, 1.34], "O5": [3.47, 5.22, 7.66], "O6": [0.42, 11.32, 9.18], "O7": [6.76, 4.25, 10.99], "O8": [9.51, 2.64, 2.91], "O9": [9.25, 12.47, 4.1], "O10": [1.48, 6.87, 0.33], "O11": [7.76, 5.2, 7.16], "O12": [11.05, 8.19, 4.29], "O13": [8.24, 9.0, 9.61], "O14": [1.74, 4.17, 10.55], "O15": [11.06, 7.32, 7.05], "O16": [8.9, 2.96, 0.23], "O17": [9.09, 0.49, 8.64], "O18": [-0.05, 1.59, 5.03], "O19": [8.59, 5.87, 0.93], "O20": [6.64, 1.49, 10.05], "O21": [9.34, 10.72, 6.3], "O22": [9.13, 6.37, 5.18], "O23": [4.02, 7.81, 7.67], "O24": [4.83, 3.58, 6.16], "O25": [10.02, 0.16, 0.38], "O26": [1.78, 9.28, 3.69], "O27": [10.6, 7.73, 0.89], "O28": [4.44, 11.56, 5.31], "O29": [8.36, 9.55, 4.3], "O30": [6.58, 2.27, 1.37], "O31": [1.66, 1.5, 10.02], "O32": [3.02, 8.45, 1.44], "O33": [5.5, 5.94, 9.24], "O34": [1.71, 1.43, 2.87], "O35": [4.67, 4.05, 2.23], "O36": [8.64, 3.35, 8.77], "O37": [-0.54, -0.42, 6.73], "O38": [5.1, 12.37, 0.24], "O40": [9.71, 10.8, 2.3], "O41": [8.0, 8.73, 1.01], "O42": [8.52, 6.23, 9.5], "O43": [6.57, 10.28, 6.37], "O44": [9.77, 3.87, 5.74], "O45": [2.72, 2.44, 7.64], "O47": [6.12, 2.5, 3.92], "O48": [1.6, 6.65, 3.0], "O49": [1.86, 4.23, 1.89], "O50": [3.64, 11.45, 2.53], "O51": [4.44, 10.42, 7.81], "O52": [4.35, 0.97, 9.13], "O53": [6.27, 12.14, 2.75], "O55": [3.71, 1.72, 4.5], "O56": [0.72, 9.76, 0.12], "O57": [2.49, 9.89, 6.25], "O58": [5.46, 9.43, 3.37], "O60": [13.44, 7.62, 5.91], "O61": [10.5, 5.86, 2.94], "O62": [11.06, 0.77, 2.69], "O64": [7.38, 2.75, 6.1], "O65": [0.21, 2.46, 0.88], "O66": [7.55, 11.3, 0.04], "O67": [3.13, 11.16, 9.82], "Te68": [7.69, 3.96, 1.22], "Te69": [1.01, 6.55, 7.71], "Te70": [5.02, 2.14, 2.38], "Te71": [4.56, 9.84, 5.96], "Te72": [5.67, 1.98, 5.69], "Te73": [8.88, 9.96, -0.06], "Te74": [0.13, 5.55, -0.14], "Te75": [0.6, 11.56, -0.2], "Te76": [10.97, 6.38, 4.77], "Te77": [8.05, 4.53, 5.42], "Te78": [9.89, 10.7, 4.3], "Te79": [10.56, 11.23, 7.97], "Te80": [9.27, 7.18, 2.06], "Te81": [5.17, 6.35, 7.44], "Te83": [2.92, 12.45, 4.03], "Te84": [3.51, 9.33, 9.11], "Te85": [9.45, 5.09, 8.34], "Te86": [1.99, 2.87, 0.42], "Te87": [5.53, 3.14, 9.89], "Te88": [10.03, 2.45, 9.75], "Te89": [2.77, 3.87, 6.52], "Te90": [9.14, 0.68, 2.25], "Te91": [10.22, 1.8, 6.35], "Te92": [3.8, 6.87, 0.65], "Te93": [7.0, 7.42, 9.81], "Te96": [6.19, 11.97, 9.97], "Te97": [5.34, 10.85, 1.85], "Te98": [-0.2, 2.23, 2.99], "Te99": [1.09, 8.93, 5.4], "Te100": [2.55, 0.52, 8.72], "Te101": [3.14, 5.29, 2.92]}}]}